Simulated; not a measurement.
{"molecule": "NI2", "what": "The cross section and rate for the ionisation of nitrogen diiodide by electrons, with its polarisability, in the gas", "formula": "I2N", "about": "Each species is calculated as one molecule in vacuum, in its lowest form found. Molecules are chosen to fill series, and some have never been made.", "series": ["The ions of MI2, in the gas", "The ions of NX2, in the gas", "The ions of NIₙ, in the gas"], "method": {"structure": "The lowest form found of the neutral, a doublet, from starts that the learned potential OrbMol-v2 proposed. It was relaxed in ωB97X-D3(BJ), in PySCF.", "cross_section": "The binary-encounter-Bethe (BEB) model of Kim and Rudd (Phys. Rev. A 50, 3954), a formula with no fitted constant, on the binding and kinetic energies of Hartree–Fock orbitals from PySCF 2.15.1. Those are in def2-TZVP. The level with the largest share (73%) of the orbital that ωB97X-D3(BJ)'s ion lacks is moved to ωB97M-V's vertical ionisation energy, as is any that lies above that, and the others keep Hartree–Fock's energies, which are often too deep. The rates depend strongly on those levels, so they're rougher than the peak. It's the total over all the ions that a collision gives, but leaves out excitation followed by autoionisation. Orbitals of like energies are listed together. Atoms beyond Ne have that basis uncontracted, and SBKJC core potentials, after Huo and Kim (Chem. Phys. Lett. 319, 576). Ionisation from those cores is left out.", "on_G₀W₀'s_levels": "The same sum, on ωB97X-D3(BJ)'s orbitals in that basis, with their binding energies from PySCF's G₀W₀ (density-fitted, by analytic continuation), and with no level moved. Each estimates a band of the photoelectron spectrum, without spin–orbit coupling, though beyond about 20 eV a real band often breaks up into satellites. Levels that DFT puts deeper than 40 eV only keep DFT's energies, and are marked so. A level's make-up is Löwdin's, in the free atoms' orbitals. Each spin has levels of its own, which only roughly stand for the ion's multiplets.", "dipole_and_polarisability": "ωB97M-V without its VV10 term, in PySCF, with all electrons in x2c-TZVPPall and diffuse functions. The polarisability is the electronic part alone, from the dipole in small static fields."}, "checks_against_measurements": ["On 13 measured peak cross sections of main-group molecules (etchants, CO2 and halides of Si, Ga, Ge and Sn), BEB on Hartree–Fock's levels is off by a mean of 1.54 Å² (20.6%), and it misses the limits that were set beforehand (20% in values, 50% in their differences, and 85% of those with the right sign). Its mean signed error is -9.8%, and its largest is 3.71 Å². Its differences between related molecules are 38% off, and 10 of the 11 that are clearly not zero have the right sign. On those 13, BEB on G₀W₀'s levels is off by 22.7%, and misses the limits too. On 7 more (alcohols, oxides of nitrogen and C2H2), which are too few to judge, the two are off by 12.5% and 20.6%, or 16.1% and 19.5% with a rough value for SiMe4.", "The rates, and the cross sections away from the peak, aren't checked.", "On 240 measured photoelectron bands up to 20 eV, of 50 small closed-shell molecules with no metal (matched in order), G₀W₀ is off by a mean of 0.24 eV (1.6%) and at most 1.0 eV, which passes the limit of 3% that was set beforehand. On 58 measured first bands of closed shells, many with heavy atoms, G₀W₀ is off by a mean of 0.15 eV (1.3%) and at most 0.5 eV, which passes the limit of 3% that was set beforehand. Radicals' aren't checked.", "On 16 measured polarisabilities (of hydrides, halides, three metallocenes and OsO4), ωB97M-V is off by a mean of 0.31 Å³ (3.6%), which passes the limit of 6% that was set beforehand, as do its trends. It had no case like this one, so this counts as unchecked."], "doubts": ["Some of these results are doubtful; see the notes after them."], "vertical_ionisation_energy_eV": {"ωB97M-V": 9.0, "PBE0-D3(BJ)": 8.94, "r²SCAN-D4": 8.8, "B2GP-PLYP-D3(BJ)": 8.66, "CCSD(T)": 8.71}, "Hartree–Fock_orbitals_[binding_eV,kinetic_eV,electrons]": [[10.0, 15.3, 2], [10.0, 24.2, 1], [10.2, 21.0, 1, "moved to the ionisation energy"], [10.3, 13.8, 1], [10.6, 20.6, 1], [10.8, 13.8, 1], [11.8, 13.2, 1], [13.6, 23.7, 1], [14.3, 24.2, 1], [15.1, 31.7, 2], [16.8, 42.5, 1], [21.6, 29.3, 1], [22.7, 22.5, 1], [25.0, 13.3, 2], [29.8, 32.2, 1], [33.1, 47.4, 1], [426.3, 602.4, 2]], "BEB_cross_section_Å²": {"10 eV": 0.108, "12 eV": 1.23, "15 eV": 3.22, "20 eV": 6.11, "30 eV": 9.41, "50 eV": 11.5, "70 eV": 11.5, "100 eV": 10.7, "200 eV": 7.92, "500 eV": 4.42, "1000 eV": 2.62}, "its_peak": {"eV": 59, "Å²": 11.6}, "BEB_rate_coefficient_for_Maxwellian_electrons_m³_per_s": {"kT = 2 eV": {"value": 5.7e-16, "with_the_methods'_highest_and_lowest_ionisation_energies": [5.7e-16, 6.1e-16]}, "kT = 3 eV": {"value": 4.1e-15, "with_the_methods'_highest_and_lowest_ionisation_energies": [4.1e-15, 4.3e-15]}, "kT = 5 eV": {"value": 2.3e-14, "with_the_methods'_highest_and_lowest_ionisation_energies": [2.3e-14, 2.3e-14]}, "kT = 10 eV": {"value": 1e-13, "with_the_methods'_highest_and_lowest_ionisation_energies": [1e-13, 1e-13]}}, "on_G₀W₀'s_levels": {"G₀W₀_levels_[binding_eV,kinetic_eV,electrons,make-up]": [[9.3, 28.6, 1, "70% I 5p, 30% N 2p"], [9.6, 26.6, 1, "68% I 5p, 25% N 2p"], [9.8, 15.0, 3, "99% I 5p"], [9.9, 25.0, 1, "73% I 5p, 22% N 2p"], [10.5, 14.0, 1, "100% I 5p"], [11.7, 16.5, 1, "75% I 5p, 24% N 2p"], [12.7, 25.0, 1, "52% I 5p, 40% N 2p"], [13.1, 27.9, 1, "47% N 2p, 44% I 5p"], [13.4, 33.5, 1, "69% N 2p, 30% I 5p"], [13.7, 26.9, 1, "50% I 5p, 41% N 2p"], [14.1, 28.8, 1, "45% I 5p, 44% N 2p"], [19.3, 30.2, 1, "59% I 5s, 27% N 2s"], [19.9, 27.7, 1, "67% I 5s, 22% N 2s"], [22.0, 13.2, 2, "84% I 5s"], [25.8, 34.0, 1, "50% N 2s, 35% I 5s"], [26.9, 40.0, 1, "58% N 2s, 27% I 5s"], [394.7, 601.7, 2, "100% N 1s", "DFT's"]], "BEB_cross_section_Å²": {"10 eV": 0.142, "12 eV": 1.41, "15 eV": 3.62, "20 eV": 6.71, "30 eV": 10.3, "50 eV": 12.5, "70 eV": 12.5, "100 eV": 11.6, "200 eV": 8.58, "500 eV": 4.78, "1000 eV": 2.83}, "its_peak": {"eV": 58, "Å²": 12.6}, "BEB_rate_coefficient_for_Maxwellian_electrons_m³_per_s": {"kT = 2 eV": 6.5e-16, "kT = 3 eV": 4.6e-15, "kT = 5 eV": 2.5e-14, "kT = 10 eV": 1.1e-13}, "agreement": "Its first level, at 9.31 eV, is 1% above ωB97M-V's vertical ionisation energy without its spin–orbit shift. Its peak is 9% above that on Hartree–Fock's levels, and its rate at kT = 3 eV is 12% above theirs."}, "in_ωB97M-V": {"dipole_moment_D": 1.19, "mean_polarisability_Å³": 12.2}, "atoms_in_ωB97X-D3(BJ)_Å": "N 0.000 0.000 0.000; I -0.765 -0.177 1.848; I 1.687 -1.060 -0.254", "notes_on_the_results": {"doubts": ["In ωB97M-V, NI2⁺ at the neutral's structure is a mixture of spins (⟨S²⟩ is 0.17, against 0.00 for a pure singlet), and no energy is corrected for that."]}, "run_times": ["ωB97X-D3(BJ) relaxations of a neutral species, with its vibrations, and its single points in four functionals and with spin–orbit coupling, and its ions at that structure, its Hartree–Fock orbitals and its dipole in small fields, in PySCF (3 atoms): 315 s on 4 vCPUs (AMD EPYC).", "ωB97X-D3(BJ) single points of a neutral and its cation, with the neutral's Hartree–Fock orbitals and G0W0 levels, in PySCF (3 atoms): 57 s on 4 vCPUs (AMD EPYC)."]}